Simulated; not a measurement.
{"formula": "Li5BrCl4", "space_group": "C2/m", "property": "electric field gradients and quadrupole couplings", "method": {"name": "r²SCAN", "program": "dft", "known_error": "In our tests on 74 crystals, 83 quadrupole couplings of various elements lay typically 10% from the measured ones, and within 25% four times in five, though small ones can be far off."}, "notes": ["The gradients are for atoms at rest. Vzz is the tensor's principal value of largest size. A coupling is the size of eQVzz/h, for the isotope's tabulated quadrupole moment Q (Stone, IAEA, INDC(NDS)-0833, 2021). A site's number counts its element's sites in the structure's order.", "The remaining notes are on the crystal's structure and ground state.", "The gap of a halide in r²SCAN is typically 25 to 35% too narrow, by our tests."], "structure": {"cell": {"a": 12.173, "b": 3.671, "c": 8.998, "beta": 119.49}, "sites": [["Li", "2a", 0, 0, 0], ["Li", "4i", 0.2046, 0, 0.8088], ["Li", "4i", 0.3956, 0, 0.6082], ["Br", "2c", 0, 0, 0.5], ["Cl", "4i", 0.1978, 0, 0.2966], ["Cl", "4i", 0.3987, 0, 0.0955]], "relaxed_in": "r²SCAN", "starting_structure": "a calculated one from the Alexandria database"}, "values": {"sites": {"Li1": {"Vzz_1e21_V_per_m2": -0.005, "asymmetry": 0.34, "isotope": "7Li", "quadrupole_coupling_size_MHz": 0.0049, "highest_NQR_line_MHz": 0.0025}, "Li2": {"Vzz_1e21_V_per_m2": -0.025, "asymmetry": 0.2, "isotope": "7Li", "quadrupole_coupling_size_MHz": 0.024, "highest_NQR_line_MHz": 0.012}, "Li3": {"Vzz_1e21_V_per_m2": 0.028, "asymmetry": 0.03, "isotope": "7Li", "quadrupole_coupling_size_MHz": 0.027, "highest_NQR_line_MHz": 0.014}, "Br": {"Vzz_1e21_V_per_m2": -2.35, "asymmetry": 0.34, "isotope": "79Br", "quadrupole_coupling_size_MHz": 17.6, "highest_NQR_line_MHz": 8.95}, "Cl1": {"Vzz_1e21_V_per_m2": -0.67, "asymmetry": 0.37, "Vzz_axis": "at 60° to its shortest bond (to Li)", "isotope": "35Cl", "quadrupole_coupling_size_MHz": 1.33, "highest_NQR_line_MHz": 0.682}, "Cl2": {"Vzz_1e21_V_per_m2": -0.53, "asymmetry": 0.71, "Vzz_axis": "at 48° to its shortest bond (to Li)", "isotope": "35Cl", "quadrupole_coupling_size_MHz": 1.05, "highest_NQR_line_MHz": 0.568}}}, "ground_state": {"method": "r²SCAN", "program": "dft", "energy_above_hull_meV_per_atom": 8, "magnetic_order": "none"}, "notes_on_the_results": {"notes": ["By Löwdin's projections, Cl1's p orbital along the axis of Vzz holds 1.93 electrons, and the two across it 1.92 each on average; Cl2's p orbital along the axis of Vzz holds 1.93 electrons, and the two across it 1.92 each on average. These counts move charge from anions to cations, so they compare only between sites with like neighbours, and to about 0.03 electron. In our tests an imbalance of under 0.2 electron followed the gradient poorly."]}, "run_times": {"this_property": ["r²SCAN single point with electric field gradients (10 atoms, 240 k-points): 19 s on 4 vCPUs (Intel Xeon).", "r²SCAN single point (10 atoms, 240 k-points): 29 s on 4 vCPUs (Intel Xeon).", "Together these used 3.2 vCPU-minutes."]}}